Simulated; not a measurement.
{"formula": "Cs6Au2I2Cl", "space_group": "C2/m", "property": "magnetic ground state among collinear orders", "method": {"name": "r²SCAN+rVV10", "program": "dft", "known_error": "On metals with no moment on V to Ni or in an f shell in our tests, it told rightly whether a magnet has a net moment or is an antiferromagnet in 4 of 7, gave moments to 7 of 18 that have no magnetic order, and made weak magnets' moments several times too large. Its competing phases and elements may have used any of our builds. Put on one zero, their energies agreed within 0.13 meV per atom in nine of ten, but about one magnetic run in fifty ended in another state."}, "notes": ["The values with spin–orbit coupling rest on a further run, with no atom moved and the spins started along c. All the others leave it out.", "The polarisation is averaged over about 0.1 eV.", "r²SCAN+rVV10 can give a metal moments that are too large, or that the real one lacks, and can choose the wrong order."], "caution": "Some of these results are doubtful; see the notes after them.", "values": {"magnetic_order": "ferromagnetic", "kind_of_order_is_decided_in_this_method": true, "net_moment_μB_per_formula_unit": 0.99, "magnetisation_T": 0.02, "spin_polarisation_at_fermi_level_percent": 16, "with_spin_orbit": {"net_spin_moment_μB_per_formula_unit": 0.99}, "without_it_on_the_same_k_points": {"net_spin_moment_μB_per_formula_unit": 1.0}, "list_of_orders": [{"order": "parallel spins", "energy_meV_per_magnetic_atom": 0}, {"order": "no moments", "energy_meV_per_magnetic_atom": 62}]}, "structure": {"cell": {"a": 9.068, "b": 15.499, "c": 8.978, "beta": 110.07}, "sites": [["Cs", "4i", 0.2513, 0, 0.7793], ["Cs", "8j", 0.2441, 0.1601, 0.2309], ["Au", "4g", 0, 0.3288, 0], ["I", "4h", 0, 0.1677, 0.5], ["Cl", "2a", 0, 0, 0]], "relaxed_in": "r²SCAN+rVV10", "starting_structure": "a calculated one from the Alexandria database"}, "ground_state": {"method": "r²SCAN+rVV10", "program": "dft", "energy_above_hull_meV_per_atom": 83}, "notes_on_the_results": {"notes": ["By their coarse meshes of k-points, the list's energies can be several meV off.", "The moment lies between the atoms.", "This is the lowest state found from seven collinear starts. The list's distances and energies, per Au, are from rougher runs with fewer k-points, on the structure relaxed from parallel spins. With the two compared states relaxed and with the full k-points, the best other state lies 56 meV per Au higher. Most of the moment lies outside the spheres of the atoms that count as magnetic, so these energies aren't couplings between those atoms' spins.", "It isn't a half-metal: the majority spin has a gap of 0.20 eV, but the bands that touch have opposite spins.", "The ground state's bands, in r²SCAN+rVV10, touch or overlap only slightly, and that functional can close a real gap.", "Spin–orbit coupling takes the ground state's density of states at the Fermi level from 0.05 to 0.08 per eV per atom."]}}